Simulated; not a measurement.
{"formula": "ZnW2O6", "space_group": "Cc", "property": "Bader charges", "method": {"name": "r²SCAN+U (U = 3 eV on W), with Bader's analysis of the density", "program": "our DFT code", "known_error": "In our tests on over 100 crystals, our DFT code's and VASP's mean charges of an element differed by 0.01 e in the median, and by about 0.3 e at most, in perchlorates, where our DFT code's match a calculation with all the electrons."}, "notes": ["Sites are numbered by element in the order of the structure's list, and are given only where an element's atoms differ by 0.05 e or more.", "A Bader charge is not an oxidation state: in a salt it's usually smaller, and in an alloy it also counts how the atoms share the space.", "Our own script averages the atoms' charges, and gives any maximum of the density on a bond between two like atoms of a non-metal or metalloid to those atoms.", "The values leave out spin–orbit coupling.", "The remaining notes are on the crystal's structure and ground state.", "The gap in r²SCAN+U may be too narrow, but a U on Mo or W can also open a gap in a crystal that is really a metal.", "The magnetic orders were compared without spin–orbit coupling, which is strong on W, and can change which is lowest.", "r²SCAN+U can choose the wrong magnetic order, or give one to a crystal that really has none.", "A U can give moments to a compound with one d electron that really has none, as it does the metal SrVO₃, and VO₂, whose ions really pair.", "With a U, an order of the d orbitals can distort a crystal far more than it really does."], "caution": "The crystal's structure or ground state is in some doubt; see the notes after the results.", "structure": {"cell": {"a": 10.15, "b": 11.252, "c": 8.978, "beta": 123.74}, "sites": [["Zn", "4a", 0, 0.1228, 0], ["Zn", "4a", 0.0006, 0.3758, 0.501], ["W", "4a", 0.1022, 0.1296, 0.7409], ["W", "4a", 0.11, 0.3798, 0.2476], ["W", "4a", 0.3559, 0.1254, 0.2555], ["W", "4a", 0.3664, 0.3739, 0.7591], ["O", "4a", 0.0054, 0.4878, 0.3122], ["O", "4a", 0.0061, 0.2376, 0.8207], ["O", "4a", 0.1792, 0.2632, 0.6792], ["O", "4a", 0.1815, 0.2425, 0.1854], ["O", "4a", 0.1845, 0.4886, 0.6801], ["O", "4a", 0.1858, 0.005, 0.1901], ["O", "4a", 0.3085, 0.3733, 0.4961], ["O", "4a", 0.3125, 0.124, 0.0122], ["O", "4a", 0.42, 0.3743, 0.0023], ["O", "4a", 0.4261, 0.1222, 0.4923], ["O", "4a", 0.4917, 0.2391, 0.8108], ["O", "4a", 0.4958, 0.491, 0.3177]], "relaxed_in": "r²SCAN+U (U = 3 eV on W)", "starting_structure": "a calculated one from the Alexandria database"}, "values": {"mean_charges_e": {"Zn": 1.37, "W": 2.91, "O": -1.2}, "charges_of_unlike_sites_e": {"O1": -1.2, "O2": -1.21, "O3": -1.21, "O4": -1.21, "O5": -1.2, "O6": -1.21, "O7": -1.23, "O8": -1.24, "O9": -1.14, "O10": -1.12, "O11": -1.2, "O12": -1.21}, "mean_basin_volumes_Å3": {"Zn": 9.3, "W": 9.8, "O": 12.9}}, "ground_state": {"method": "r²SCAN+U", "program": "our DFT code", "energy_above_hull_meV_per_atom": 105, "magnetic_order": "ferrimagnetic"}, "notes_on_the_results": {"notes": ["The remaining notes are on the crystal's structure and ground state.", "The crystal's relaxation began in space group Pmn2_1 with 18 atoms in the primitive cell, and didn't keep that symmetry.", "One compound that might be among its lowest competing phases, W₈O₂₁ (from the Materials Project, space group Pbam, with 116 atoms in its primitive cell), went uncalculated, so the energy above the hull may be too low."]}, "run_times": {"this_property": ["Our DFT code, r²SCAN+U single point with Bader charges (36 atoms, 96 k-points, spin-polarised): 2.0 min on 16 vCPUs (AMD EPYC)."]}}